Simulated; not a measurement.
{"formula": "Ba2N2S", "space_group": "C2/c", "property": "altermagnetism and spin splitting", "method": {"name": "r²SCAN+rVV10", "program": "dft", "known_error": "Its classing of a given order agreed with a second analysis for all 137 antiferromagnets in our tests, so it is as sure as the calculated order and structure."}, "notes": ["In the calculated order, spins are parallel out to 1.23 Å, and opposed in all of the N–N pairs at 3.61 Å and in half at 3.99 Å. The real crystal's pattern can be another.", "The remaining notes are on the crystal's structure and ground state.", "r²SCAN+rVV10 can choose the wrong magnetic order, or give one to a crystal that really has none."], "caution": "The crystal's structure or ground state is in some doubt; see the notes after the results.", "structure": {"cell": {"a": 14.892, "b": 4.409, "c": 7.55, "beta": 102.65}, "sites": [["Ba", "8f", 0.129, 0.2136, 0.137], ["N", "8f", 0.2275, 0.3522, 0.5248], ["S", "4e", 0, 0.7184, 0.25]], "relaxed_in": "r²SCAN+rVV10", "starting_structure": "a calculated one from the Alexandria database"}, "values": {"is_altermagnet": false, "largest_spin_moment_within_a_sphere_μB": 0.24, "best_other_order_less_best_altermagnet_meV_per_magnetic_atom": -55}, "ground_state": {"method": "r²SCAN+rVV10", "program": "dft", "energy_above_hull_meV_per_atom": 32, "magnetic_order": "antiferromagnetic"}, "notes_on_the_results": {"notes": ["It isn't an altermagnet, since a translation takes one spin's atoms to the other's, which makes the two spins' bands the same at every k-point. Of the orders that were searched, the best altermagnet lies 55 meV per N higher. That compares the best order of each sort on the structure and k-points of the search's rougher runs, and so leaves out what each gains by relaxing.", "The remaining notes are on the crystal's structure and ground state.", "In its magnetic order, a distortion shifts atoms by up to 0.01 Å, which is averaged out in the structure that is given.", "Where a spin is spread over several atoms, as here, the gap in r²SCAN+rVV10 was typically about half of HSE06's in our tests."]}}